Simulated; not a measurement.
{"formula": "MnIrS3", "space_group": "R-3", "property": "orbital make-up of the electronic states", "method": {"name": "r²SCAN, with Löwdin's projections of the states", "program": "our DFT code", "known_error": "In our tests on 61 crystals, our DFT code and VASP agreed within 0.05 eV on a centre and 1 point on a share nine times in ten, but another choice of orbitals often changes a share by 10 to 60% of itself, and typically moves a centre by 0.1 eV, or by 0.3 for an early metal's d and 0.7 for a metal's p."}, "notes": ["Our DFT code projects the states on free atoms' orbitals, made orthogonal by Löwdin's method, and our own script averages over energy, so counts and shares are approximate.", "A shell's centre is the mean energy of the middle 80% of its filled states, over all its element's atoms, and its marks are the means around their 10% and 90% points. Its count includes its share of the bonds, so a formally empty shell has one too.", "Energies are from the Fermi level, and states are counted down to −12 eV, or −17 for S 3p. A shell may have gaps between its marks, so its centre is a mean and needn't be a level. Weight in a distant band can pull a mark far out, and the centre too.", "Densities of states are of both spins, and are converged to about 5%, except beside narrow peaks and in dips. Those at the Fermi level are averaged over about 0.1 eV, so beside a steep edge they take in its tail.", "The rest of the states lies in shells that aren't named, such as most elements' outer s, or in no orbital, as between the atoms. Most metals' empty p shells aren't projected on, so their neighbours' counts and shares take in part of that weight.", "These states are calculated without spin–orbit coupling, which would split Ir 5d.", "The remaining notes are on the crystal's structure and ground state.", "Without a U, r²SCAN can turn an insulating sulfide or selenide with moments into a metal, as r²SCAN did GaV₄S₈ in our tests, though most such metals had no gap in HSE06 either.", "r²SCAN can give a metal moments that are too large, or that the real one lacks, and can choose the wrong order."], "caution": "The crystal's structure or ground state is in some doubt; see the notes after the results.", "values": {"filled_shells": {"Mn 3d": {"electrons_per_atom": 5.3, "centre_eV": -3.38, "lower_mark_eV": -5.3, "upper_mark_eV": -1.5}, "Ir 5d": {"electrons_per_atom": 7.5, "centre_eV": -3.29, "lower_mark_eV": -6.2, "upper_mark_eV": -0.9}, "S 3p": {"electrons_per_atom": 4.6, "centre_eV": -4.04, "lower_mark_eV": -6.6, "upper_mark_eV": -1.1}}, "states_at_the_fermi_level_per_eV_per_atom": 0.3, "mean_states_per_eV_per_atom_in_ranges_from_the_fermi_level": {"−1.5 to 0 eV": 0.59, "−0.3 to 0 eV": 0.38, "0 to 0.3 eV": 0.27, "0 to 1.5 eV": 0.27}, "shares_at_the_fermi_level_percent": {"S 3p": 51, "Ir 5d": 22, "Mn 3d": 21, "the rest": 6}, "states_at_the_fermi_level_per_eV_per_atom_of_its_element": {"Mn 3d": 0.31, "Ir 5d": 0.34, "S 3p": 0.26}}, "structure": {"cell": {"a": 6.134, "c": 16.032}, "sites": [["Mn", "6c", 0, 0, 0.1453], ["Ir", "6c", 0, 0, 0.3436], ["S", "18f", 0.0152, 0.3135, 0.2523]], "relaxed_in": "r²SCAN", "starting_structure": "a calculated one from the Alexandria database"}, "ground_state": {"method": "r²SCAN", "program": "our DFT code", "energy_above_hull_meV_per_atom": 106, "magnetic_order": "ferromagnetic"}, "notes_on_the_results": {"notes": ["Within 1.5 eV of the Fermi level the density of states, per eV and atom and averaged over about 0.1 eV, is highest (0.80) at −1.40 eV. Within 1.5 eV of the Fermi level it is lowest (0.22) at +0.35 eV.", "The remaining notes are on the crystal's structure and ground state.", "The Mn ions lie on a symmetry axis and, by a rough count from the net moment, may have their d level partly filled, and no run started from a Jahn–Teller distortion that alternates from ion to ion. So r²SCAN could have missed a gap that needs such a distortion, or an order of the orbitals or charges."]}, "run_times": {"this_property": ["Our DFT code, r²SCAN single point with density of states (10 atoms, 7×7×7 k-mesh, 13×13×13 k-mesh for the density of states, spin-polarised): 49 s on 16 vCPUs (AMD EPYC)."]}}